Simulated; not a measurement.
{"formula": "Tl3AgMo2O8", "space_group": "P-3m1", "property": "refractive index and optical absorption", "method": {"name": "r²SCAN by independent particles, moved to HSE06's gap, without excitons, local fields, phonons or spin–orbit coupling", "program": "dft", "known_error": "In our tests on 54 crystals with direct gaps over 1.2 eV, it missed the refractive index measured below the gap by 3% on average, while Abbe numbers were about a quarter too high, and absorption near the edge was often only half the measured."}, "notes": ["If p, d or f levels of Tl form a band edge, spin–orbit coupling mixes them, which can brighten a weak or forbidden transition, though not one that parity forbids.", "The onsets share the error of HSE06's gap. In our tests on 35 oxides of early transition metals to which it gave over 4 eV, HSE06's gap was always wider than the measured one, mostly an edge of absorption, by 1.0 eV on average.", "The remaining notes are on the crystal's structure and ground state.", "r²SCAN puts Cu's and Ag's filled d levels too high, so such a compound's gap is typically 0.8 to 1.5 eV too narrow, and can close.", "With spin–orbit coupling a gap in r²SCAN is usually too narrow, so it needn't be nearer the real one than the gap without."], "caution": "Some of these results are doubtful; see the notes after them.", "structure": {"cell": {"a": 6.043, "c": 7.843}, "sites": [["Tl", "1a", 0, 0, 0], ["Tl", "2d", "1/3", "2/3", 0.3398], ["Ag", "1b", 0, 0, 0.5], ["Mo", "2d", "1/3", "2/3", 0.7948], ["O", "2d", "1/3", "2/3", 0.0198], ["O", "6i", 0.1743, 0.8257, 0.7161]], "relaxed_in": "r²SCAN", "starting_structure": "a calculated one from the Alexandria database"}, "values": {"refractive_index_at_long_wavelengths": 2.16, "electronic_permittivity": 4.66, "refractive_index_at_589_nm": 2.23, "refractive_index_at_589_nm_by_polarisation": {"across c": 2.22, "along c": 2.25}, "birefringence_at_long_wavelengths": 0.029, "birefringence_at_589_nm": 0.027, "abbe_number": 22, "onset_of_direct_absorption_at_1_per_μm_eV": 4.43, "onset_above_band_gap_eV": 0.24, "onset_of_direct_absorption_at_10_per_μm_eV": 4.52, "direct_absorption_at_589_nm_per_μm": 0, "efficiency_of_an_ideal_solar_cell_0.5_μm_thick_by_direct_absorption_percent": 0.0}, "ground_state": {"method": "r²SCAN", "program": "dft", "energy_above_hull_meV_per_atom": 0, "magnetic_order": "none"}, "notes_on_the_results": {"notes": ["Every transition is moved up by 0.86 eV, which makes the least direct gap 4.43 eV, as in HSE06. The band gap in HSE06 is 4.19 eV, and without phonons nothing is absorbed between the two.", "The transition across r²SCAN's least direct gap, at H, is weak: its Kane energy 2|p|²/m is 0.14 eV, as a mean over polarisations (0.21 across c and 0.00 along c). That is summed over the 2 transitions within about 0.03 eV of the lowest. The first transition at that point whose mean Kane energy is 1 eV or more lies 0.88 eV higher. But absorption is strong just above that gap, so the transition across the least direct gap doesn't describe the edge.", "The polarisations' onsets lie close together: their spread, from where one reaches 1 per μm to where all do, is 0.05 eV.", "Up to 11 eV, the mean ε₂, smoothed by 0.1 eV, has peaks of 7.9 at 6.2 eV, 7.5 at 6.7 eV, 6.3 at 8.2 eV and 6.0 at 9.1 eV.", "Spin–orbit coupling, which is left out, narrows the least direct gap by 0.17 eV, and may move the onsets by as much."]}, "run_times": {"this_property": ["HSE06 single point with band energies (14 atoms, 18 k-points, bands at 3 k-points): 13 s on 16 vCPUs (Intel Xeon).", "r²SCAN single point with independent-particle optics (14 atoms, 100 k-points, 127 bands, k·p interpolation between the k-points): 57 s on 4 vCPUs (Intel Xeon).", "r²SCAN single point with independent-particle optics (14 atoms, 100 k-points, 1 k-point for the optics, 38 empty bands): 21 s on 4 vCPUs (Intel Xeon).", "Together these used 8.7 vCPU-minutes."]}}